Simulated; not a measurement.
{"formula": "C5H3CoN8NaO2", "space_group": "C2/c", "property": "Bader charges", "method": {"name": "r²SCAN+rVV10, with Bader's analysis of the density", "program": "our DFT code", "known_error": "In our tests on over 100 crystals, our DFT code's and VASP's mean charges of an element differed by 0.01 e in the median, and by about 0.3 e at most, in perchlorates, where our DFT code's match a calculation with all the electrons."}, "notes": ["Sites are numbered by element in the order of the structure's list, and are given only where an element's atoms differ by 0.05 e or more.", "A Bader charge is not an oxidation state: in a salt it's usually smaller, and in an alloy it also counts how the atoms share the space.", "Our own script averages the atoms' charges, and gives any maximum of the density on a bond between two like atoms of a non-metal or metalloid to those atoms.", "The remaining notes are on the crystal's structure and ground state.", "r²SCAN makes azides too stable beside N₂. So an azide can seem stable though the real one would release energy by giving off N₂.", "Without a U, the gap in r²SCAN+rVV10 of a compound with moments on an open d shell can be several times too narrow.", "r²SCAN+rVV10 can choose the wrong magnetic order, or give one to a crystal that really has none."], "caution": "The crystal's structure or ground state is in some doubt; see the notes after the results.", "values": {"mean_charges_e": {"Na": 0.89, "Co": 1.33, "C": 0.8, "O": -1.28, "N": -0.5, "H": 0.12}, "charges_of_unlike_sites_e": {"C1": 0.59, "C2": 0.55, "C3": 0.59, "C4": 0.51, "C5": 1.77, "N1": -0.01, "N2": -1.24, "N3": -0.21, "N4": -1.32, "N5": -0.46, "N6": -0.44, "N7": -0.12, "N8": -0.21}, "mean_basin_volumes_Å3": {"Na": 8.3, "Co": 9.7, "C": 8.4, "O": 16.2, "N": 14.4, "H": 6.1}}, "structure": {"cell": {"a": 29.027, "b": 10.595, "c": 6.039, "beta": 96.97}, "sites": [["Na", "8f", 0.2441, 0.0773, 0.1914], ["Co", "8f", 0.1468, 0.4295, 0.7539], ["C", "8f", 0.0412, 0.1425, 0.544], ["C", "8f", 0.0627, 0.2601, 0.576], ["C", "8f", 0.1091, 0.0448, 0.6661], ["C", "8f", 0.1308, 0.1608, 0.7011], ["C", "8f", 0.1806, 0.1762, 0.7944], ["O", "8f", 0.1936, 0.2902, 0.8274], ["O", "8f", 0.2054, 0.0818, 0.8371], ["N", "8f", 0.0396, 0.3568, 0.0655], ["N", "8f", 0.0642, 0.0349, 0.5888], ["N", "8f", 0.0743, 0.4047, 0.047], ["N", "8f", 0.1074, 0.269, 0.6554], ["N", "8f", 0.1112, 0.4534, 0.0261], ["N", "8f", 0.193, 0.4399, 0.4258], ["N", "8f", 0.1922, 0.2269, 0.3175], ["N", "8f", 0.1928, 0.3319, 0.3659], ["H", "8f", 0.0047, 0.1359, 0.4812], ["H", "8f", 0.0434, 0.3464, 0.5376], ["H", "8f", 0.1288, 0.0415, 0.203]], "relaxed_in": "r²SCAN+rVV10", "starting_structure": "a measured one from the Crystallography Open Database"}, "ground_state": {"method": "r²SCAN+rVV10", "program": "our DFT code", "energy_above_hull_meV_per_atom": 310, "magnetic_order": "antiferromagnetic", "kind_of_order_is_decided_in_this_method": false}, "notes_on_the_results": {"notes": ["The basins leave out 2% of the cell, where the density is under 0.001 electrons per bohr³.", "The remaining notes are on the crystal's structure and ground state.", "The magnetic order is undecided, since the lowest states are too close to rank with confidence."]}, "run_times": {"this_property": ["Our DFT code, r²SCAN+rVV10 single point with Bader charges (80 atoms, 40 k-points, spin-polarised): 8.8 min on 16 vCPUs (Intel Xeon)."]}}